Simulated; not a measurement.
{"material": "amorphous Ga₀.₉Sc₀.₁O₀.₉₁N₀.₃₉ on 4H-SiC", "family": "amorphous insulators on GaN and silicon carbide", "design": {"channel": "4H-SiC", "host": "Ga", "guest": "Sc", "share": 0.1, "nitrogen": 0.3}, "what": "one periodic stack of amorphous Ga₀.₉Sc₀.₁O₀.₉₁N₀.₃₉ and 4H-SiC(0001), with two interfaces", "formula": "Ga46Sc5C120H24N23O54Si120", "method": "Quenched from the melt with the learned potential PET-MAD, and partly relaxed in r²SCAN with the channel's inner planes held. The barriers use this stack's line-up, HSE06 edges for the channel, and dielectric-dependent PBE0 edges for the vibrating glass. The channel is two mirrored halves, whose backs are capped with hydrogen and face each other across a gap.", "check_against_measurements": {"summary": "Barriers for holes were compared with 18 photoemission values from three groups, mostly of simple oxides on GaN. A change of insulator within one group's values was 0.63 eV off, against 1.03 eV for predicting no change, but among the metal oxides alone it was hardly better than predicting no change. Barriers for electrons failed the same check (1.6 eV off, no better than no change), and oxynitrides, the interface's own dipole and the other properties are unchecked.", "properties": {"barrier for holes": {"bar": "missed, with an error in a change of 0.63 eV, where 0.5 was allowed and predicting no change gives 1.03", "least_change_taken_as_resolved": "0.65 eV"}}, "failed": {"barrier for electrons": "an error in a change of 1.63 eV, against a bar of 0.50 and 1.60 for predicting no change"}}, "known_limit": "Against 12 measured cases on GaN and SiC, ten of this method's conduction edges were within about 0.8 eV, as often high as low. MgO's was about 3 eV too low, and that of an oxide of Al and Ti 1.5 eV too high. So a change in the barrier for electrons between insulators was no better than predicting none.", "caveats": ["By our own rule, a cell is partly crystallised if its cations' strongest Bragg peak is over half a perfect crystal's. Glassy ones have 0.15 to 0.4 of it, and some lie between.", "The hybrid's gaps of these glasses can miss those of real films by about 2 eV either way. Silica's is 9.9 eV against a measured 8.9 (Afanas'ev and Stesmans, 2000), and MgO's barriers on GaN are 2.3 eV for holes and 0.1 for electrons, against a measured 1.2 and 2.8 (Supardan and colleagues, 2019)."], "quench_ps": 13.8, "partly_crystallised": false, "strongest_bragg_peak_of_the_cations": 0.228, "barriers_ev": {"electrons": -0.892, "holes": 1.329}, "r2scan_gap_at_one_k_point_ev": 1.885, "largest_force_left_ev_angstrom": 0.088, "structure_from_learned_potential": {"lattice_angstrom": [[9.228, 5.328, 0.0], [-9.228, 5.328, 0.0], [0.0, 0.0, 45.74]], "sites_fractional": [["Si", 0.9968, 0.5031, 0.5985], ["Si", 0.165, 0.8346, 0.5991], ["Si", 0.0002, 0.0048, 0.6009], ["Si", 0.1676, 0.3393, 0.5982], ["Si", 0.3317, 0.6669, 0.599], ["Si", 0.3318, 0.1662, 0.5986], ["Si", 0.5012, 0.5014, 0.5992], ["Si", 0.6615, 0.8314, 0.6003], ["Si", 0.4965, 0.0025, 0.6016], ["Si", 0.6678, 0.3377, 0.6004], ["Si", 0.8334, 0.6783, 0.5996], ["Si", 0.8308, 0.1674, 0.5974], ["C", 0.166, 0.6676, 0.5855], ["C", 0.3328, 0.001, 0.5854], ["C", 0.1654, 0.1697, 0.586], ["C", 0.3343, 0.5026, 0.585], ["C", 0.4979, 0.8362, 0.5867], ["C", 0.5001, 0.3339, 0.5858], ["C", 0.6639, 0.6694, 0.5848], ["C", 0.8309, 0.9987, 0.5865], ["C", 0.6641, 0.1688, 0.5862], ["C", 0.8316, 0.5059, 0.5861], ["C", 0.0012, 0.8406, 0.5854], ["C", 0.9985, 0.3356, 0.5847], ["Si", 0.1666, 0.6668, 0.5442], ["Si", 0.3336, 0.0001, 0.5443], ["Si", 0.1661, 0.1666, 0.5443], ["Si", 0.3337, 0.5005, 0.544], ["Si", 0.4997, 0.8339, 0.5447], ["Si", 0.5004, 0.3335, 0.5444], ["Si", 0.6661, 0.6672, 0.5441], ["Si", 0.8329, 0.9988, 0.5445], ["Si", 0.6656, 0.167, 0.5445], ["Si", 0.8326, 0.501, 0.5445], ["Si", 0.0002, 0.835, 0.5444], ["Si", 0.9998, 0.3338, 0.5438], ["C", 0.1667, 0.5, 0.5304], ["C", 0.3333, 0.8333, 0.5304], ["C", 0.1667, 1.0, 0.5304], ["C", 0.3333, 0.3333, 0.5304], ["C", 0.5, 0.6667, 0.5304], ["C", 0.5, 0.1667, 0.5304], ["C", 0.6667, 0.5, 0.5304], ["C", 0.8333, 0.8333, 0.5304], ["C", 0.6667, 1.0, 0.5304], ["C", 0.8333, 0.3333, 0.5304], ["C", 0.0, 0.6667, 0.5304], ["C", 0.0, 0.1667, 0.5304], ["Si", 0.1667, 0.5, 0.489], ["Si", 0.3333, 0.8333, 0.489], ["Si", 0.1667, 1.0, 0.489], ["Si", 0.3333, 0.3333, 0.489], ["Si", 0.5, 0.6667, 0.489], ["Si", 0.5, 0.1667, 0.489], ["Si", 0.6667, 0.5, 0.489], ["Si", 0.8333, 0.8333, 0.489], ["Si", 0.6667, 1.0, 0.489], ["Si", 0.8333, 0.3333, 0.489], ["Si", 0.0, 0.6667, 0.489], ["Si", 0.0, 0.1667, 0.489], ["C", 0.1667, 0.6667, 0.4752], ["C", 0.3333, 0.0, 0.4752], ["C", 0.1667, 0.1667, 0.4752], ["C", 0.3333, 0.5, 0.4752], ["C", 0.5, 0.8333, 0.4752], ["C", 0.5, 0.3333, 0.4752], ["C", 0.6667, 0.6667, 0.4752], ["C", 0.8333, 0.0, 0.4752], ["C", 0.6667, 0.1667, 0.4752], ["C", 0.8333, 0.5, 0.4752], ["C", 0.0, 0.8333, 0.4752], ["C", 0.0, 0.3333, 0.4752], ["Si", 0.1667, 0.6667, 0.434], ["Si", 0.3333, 0.0, 0.434], ["Si", 0.1667, 0.1667, 0.434], ["Si", 0.3333, 0.5, 0.434], ["Si", 0.5, 0.8333, 0.434], ["Si", 0.5, 0.3333, 0.434], ["Si", 0.6667, 0.6667, 0.434], ["Si", 0.8333, 0.0, 0.434], ["Si", 0.6667, 0.1667, 0.434], ["Si", 0.8333, 0.5, 0.434], ["Si", 0.0, 0.8333, 0.434], ["Si", 0.0, 0.3333, 0.434], ["C", 1.0, 0.5, 0.4203], ["C", 0.1667, 0.8333, 0.4203], ["C", 0.0, 0.0, 0.4203], ["C", 0.1667, 0.3333, 0.4203], ["C", 0.3333, 0.6667, 0.4203], ["C", 0.3333, 0.1667, 0.4203], ["C", 0.5, 0.5, 0.4203], ["C", 0.6667, 0.8333, 0.4203], ["C", 0.5, 1.0, 0.4203], ["C", 0.6667, 0.3333, 0.4203], ["C", 0.8333, 0.6667, 0.4203], ["C", 0.8333, 0.1667, 0.4203], ["Si", 1.0, 0.5, 0.3789], ["Si", 0.1667, 0.8333, 0.3789], ["Si", 0.0, 0.0, 0.3789], ["Si", 0.1667, 0.3333, 0.3789], ["Si", 0.3333, 0.6667, 0.3789], ["Si", 0.3333, 0.1667, 0.3789], ["Si", 0.5, 0.5, 0.3789], ["Si", 0.6667, 0.8333, 0.3789], ["Si", 0.5, 1.0, 0.3789], ["Si", 0.6667, 0.3333, 0.3789], ["Si", 0.8333, 0.6667, 0.3789], ["Si", 0.8333, 0.1667, 0.3789], ["C", 0.1667, 0.6667, 0.3652], ["C", 0.3333, 0.0, 0.3652], ["C", 0.1667, 0.1667, 0.3652], ["C", 0.3333, 0.5, 0.3652], ["C", 0.5, 0.8333, 0.3652], ["C", 0.5, 0.3333, 0.3652], ["C", 0.6667, 0.6667, 0.3652], ["C", 0.8333, 0.0, 0.3652], ["C", 0.6667, 0.1667, 0.3652], ["C", 0.8333, 0.5, 0.3652], ["C", 0.0, 0.8333, 0.3652], ["C", 0.0, 0.3333, 0.3652], ["H", 0.1667, 0.6667, 0.3418], ["H", 0.3333, 0.0, 0.3418], ["H", 0.1667, 0.1667, 0.3418], ["H", 0.3333, 0.5, 0.3418], ["H", 0.5, 0.8333, 0.3418], ["H", 0.5, 0.3333, 0.3418], ["H", 0.6667, 0.6667, 0.3418], ["H", 0.8333, 0.0, 0.3418], ["H", 0.6667, 0.1667, 0.3418], ["H", 0.8333, 0.5, 0.3418], ["H", 0.0, 0.8333, 0.3418], ["H", 0.0, 0.3333, 0.3418], ["Si", 0.0041, 0.5016, 0.999], ["Si", 0.1639, 0.8305, 0.9995], ["Si", 0.0023, 0.9992, 0.9994], ["Si", 0.1638, 0.3306, 0.9993], ["Si", 0.3358, 0.6689, 0.0002], ["Si", 0.3346, 0.1651, 0.9981], ["Si", 0.5004, 0.5014, 0.999], ["Si", 0.6695, 0.8389, 0.9985], ["Si", 0.5024, 0.004, 0.0015], ["Si", 0.6677, 0.3387, 0.0002], ["Si", 0.8323, 0.667, 0.0026], ["Si", 0.8311, 0.1712, 0.999], ["C", 0.168, 0.6667, 0.0134], ["C", 0.3322, 0.9986, 0.0131], ["C", 0.1684, 0.166, 0.0132], ["C", 0.3334, 0.5004, 0.0129], ["C", 0.5026, 0.836, 0.0134], ["C", 0.4992, 0.3351, 0.0132], ["C", 0.665, 0.6693, 0.0134], ["C", 0.8352, 0.0041, 0.0127], ["C", 0.6669, 0.1703, 0.0142], ["C", 0.8373, 0.5016, 0.0138], ["C", 0.0005, 0.8334, 0.0143], ["C", 0.9991, 0.3343, 0.0132], ["Si", 0.1666, 0.6664, 0.0549], ["Si", 0.3328, 1.0, 0.0547], ["Si", 0.1672, 0.1666, 0.0545], ["Si", 0.3334, 0.4997, 0.0546], ["Si", 0.5007, 0.8337, 0.055], ["Si", 0.4993, 0.3335, 0.0546], ["Si", 0.6658, 0.6671, 0.0549], ["Si", 0.8338, 0.0009, 0.0544], ["Si", 0.6669, 0.1674, 0.0552], ["Si", 0.8344, 0.4999, 0.0551], ["Si", 0.0006, 0.8338, 0.0552], ["Si", 0.9997, 0.3334, 0.0547], ["C", 0.1667, 0.5, 0.0687], ["C", 0.3333, 0.8333, 0.0687], ["C", 0.1667, 1.0, 0.0687], ["C", 0.3333, 0.3333, 0.0687], ["C", 0.5, 0.6667, 0.0687], ["C", 0.5, 0.1667, 0.0687], ["C", 0.6667, 0.5, 0.0687], ["C", 0.8333, 0.8333, 0.0687], ["C", 0.6667, 1.0, 0.0687], ["C", 0.8333, 0.3333, 0.0687], ["C", 0.0, 0.6667, 0.0687], ["C", 0.0, 0.1667, 0.0687], ["Si", 0.1667, 0.5, 0.1101], ["Si", 0.3333, 0.8333, 0.1101], ["Si", 0.1667, 1.0, 0.1101], ["Si", 0.3333, 0.3333, 0.1101], ["Si", 0.5, 0.6667, 0.1101], ["Si", 0.5, 0.1667, 0.1101], ["Si", 0.6667, 0.5, 0.1101], ["Si", 0.8333, 0.8333, 0.1101], ["Si", 0.6667, 1.0, 0.1101], ["Si", 0.8333, 0.3333, 0.1101], ["Si", 0.0, 0.6667, 0.1101], ["Si", 0.0, 0.1667, 0.1101], ["C", 0.1667, 0.6667, 0.1239], ["C", 0.3333, 0.0, 0.1239], ["C", 0.1667, 0.1667, 0.1239], ["C", 0.3333, 0.5, 0.1239], ["C", 0.5, 0.8333, 0.1239], ["C", 0.5, 0.3333, 0.1239], ["C", 0.6667, 0.6667, 0.1239], ["C", 0.8333, 0.0, 0.1239], ["C", 0.6667, 0.1667, 0.1239], ["C", 0.8333, 0.5, 0.1239], ["C", 0.0, 0.8333, 0.1239], ["C", 0.0, 0.3333, 0.1239], ["Si", 0.1667, 0.6667, 0.1652], ["Si", 0.3333, 0.0, 0.1652], ["Si", 0.1667, 0.1667, 0.1652], ["Si", 0.3333, 0.5, 0.1652], ["Si", 0.5, 0.8333, 0.1652], ["Si", 0.5, 0.3333, 0.1652], ["Si", 0.6667, 0.6667, 0.1652], ["Si", 0.8333, 0.0, 0.1652], ["Si", 0.6667, 0.1667, 0.1652], ["Si", 0.8333, 0.5, 0.1652], ["Si", 0.0, 0.8333, 0.1652], ["Si", 0.0, 0.3333, 0.1652], ["C", 1.0, 0.5, 0.1788], ["C", 0.1667, 0.8333, 0.1788], ["C", 0.0, 0.0, 0.1788], ["C", 0.1667, 0.3333, 0.1788], ["C", 0.3333, 0.6667, 0.1788], ["C", 0.3333, 0.1667, 0.1788], ["C", 0.5, 0.5, 0.1788], ["C", 0.6667, 0.8333, 0.1788], ["C", 0.5, 1.0, 0.1788], ["C", 0.6667, 0.3333, 0.1788], ["C", 0.8333, 0.6667, 0.1788], ["C", 0.8333, 0.1667, 0.1788], ["Si", 1.0, 0.5, 0.2202], ["Si", 0.1667, 0.8333, 0.2202], ["Si", 0.0, 0.0, 0.2202], ["Si", 0.1667, 0.3333, 0.2202], ["Si", 0.3333, 0.6667, 0.2202], ["Si", 0.3333, 0.1667, 0.2202], ["Si", 0.5, 0.5, 0.2202], ["Si", 0.6667, 0.8333, 0.2202], ["Si", 0.5, 1.0, 0.2202], ["Si", 0.6667, 0.3333, 0.2202], ["Si", 0.8333, 0.6667, 0.2202], ["Si", 0.8333, 0.1667, 0.2202], ["C", 0.1667, 0.6667, 0.234], ["C", 0.3333, 0.0, 0.234], ["C", 0.1667, 0.1667, 0.234], ["C", 0.3333, 0.5, 0.234], ["C", 0.5, 0.8333, 0.234], ["C", 0.5, 0.3333, 0.234], ["C", 0.6667, 0.6667, 0.234], ["C", 0.8333, 0.0, 0.234], ["C", 0.6667, 0.1667, 0.234], ["C", 0.8333, 0.5, 0.234], ["C", 0.0, 0.8333, 0.234], ["C", 0.0, 0.3333, 0.234], ["H", 0.1667, 0.6667, 0.2574], ["H", 0.3333, 0.0, 0.2574], ["H", 0.1667, 0.1667, 0.2574], ["H", 0.3333, 0.5, 0.2574], ["H", 0.5, 0.8333, 0.2574], ["H", 0.5, 0.3333, 0.2574], ["H", 0.6667, 0.6667, 0.2574], ["H", 0.8333, 0.0, 0.2574], ["H", 0.6667, 0.1667, 0.2574], ["H", 0.8333, 0.5, 0.2574], ["H", 0.0, 0.8333, 0.2574], ["H", 0.0, 0.3333, 0.2574], ["Ga", 0.3843, 0.5382, 0.8968], ["O", 0.1774, 0.7023, 0.8057], ["Ga", 0.3231, 0.9882, 0.9443], ["N", 0.3733, 0.8712, 0.9173], ["Sc", 0.2362, 0.1746, 0.72], ["N", 0.6542, 0.1606, 0.6892], ["Ga", 0.1981, 0.4102, 0.7716], ["Ga", 0.6637, 0.6693, 0.9428], ["N", 0.1697, 0.2592, 0.7968], ["O", 0.6721, 0.3462, 0.9649], ["O", 0.0634, 0.6801, 0.911], ["N", 0.9839, 0.3182, 0.679], ["O", 0.6613, 0.6378, 0.8028], ["O", 0.0224, 0.4006, 0.7918], ["O", 0.8678, 0.5558, 0.7798], ["Ga", 0.3608, 0.955, 0.7516], ["N", 0.4272, 0.5934, 0.8562], ["O", 0.5684, 0.7634, 0.752], ["Ga", 0.7923, 0.2745, 0.6601], ["O", 0.8371, 0.1179, 0.837], ["O", 0.5787, 0.1905, 0.9092], ["Ga", 0.1303, 0.9453, 0.6589], ["N", 0.3036, 0.0475, 0.8863], ["O", 0.3284, 0.6511, 0.6356], ["O", 0.5083, 0.0143, 0.9647], ["N", 0.9575, 0.2304, 0.907], ["N", 0.337, 0.1305, 0.7561], ["Ga", 0.4658, 0.3254, 0.6537], ["Ga", 0.5777, 0.7835, 0.864], ["Ga", 0.1966, 0.8248, 0.8866], ["O", 0.5996, 0.8585, 0.8203], ["Ga", 0.5702, 0.272, 0.8332], ["O", 0.3629, 0.571, 0.8002], ["N", 0.6698, 0.3434, 0.6394], ["Ga", 0.6615, 0.1946, 0.9455], ["Ga", 0.406, 0.6909, 0.7237], ["O", 0.5032, 0.5042, 0.9621], ["N", 0.4408, 0.8881, 0.7166], ["Ga", 0.4882, 0.6486, 0.6543], ["O", 0.6298, 0.9638, 0.88], ["N", 0.8355, 0.7026, 0.6361], ["Sc", 0.0832, 0.6246, 0.7678], ["O", 0.4867, 0.3395, 0.8049], ["Ga", 0.1318, 0.3015, 0.886], ["Ga", 0.1946, 0.6598, 0.9367], ["O", 0.8337, 0.1637, 0.6334], ["N", 0.0029, 0.0164, 0.6406], ["O", 0.3443, 0.6832, 0.9639], ["O", 0.648, 0.8175, 0.6369], ["O", 0.1657, 0.8327, 0.6341], ["O", 0.0222, 0.5074, 0.9617], ["N", 0.5026, 0.4984, 0.6367], ["O", 0.8133, 0.6915, 0.9159], ["O", 0.0415, 0.8391, 0.8661], ["Ga", 0.8375, 0.0927, 0.878], ["O", 0.2269, 0.0141, 0.8196], ["O", 0.8767, 0.9522, 0.7876], ["O", 0.7165, 0.2618, 0.8132], ["O", 0.9917, 0.4994, 0.6343], ["Ga", 0.1405, 0.5093, 0.657], ["N", 0.3231, 0.3392, 0.9044], ["O", 0.8694, 0.9586, 0.8992], ["Ga", 0.238, 0.7989, 0.7014], ["Sc", 0.2365, 0.5913, 0.8356], ["Ga", 0.5012, 0.8209, 0.9391], ["Ga", 0.0328, 0.2416, 0.8244], ["Ga", 0.4361, 0.251, 0.8929], ["O", 0.5608, 0.4741, 0.7485], ["O", 0.8256, 0.7468, 0.7408], ["Ga", 0.7608, 0.2554, 0.7245], ["Sc", 0.8741, 0.0291, 0.9398], ["Ga", 0.513, 0.2969, 0.7653], ["O", 0.7598, 0.909, 0.693], ["O", 0.7187, 0.5086, 0.6937], ["N", 0.2093, 0.6084, 0.6931], ["N", 0.6709, 0.8429, 0.9598], ["O", 0.19, 0.3385, 0.7318], ["N", 0.1554, 0.3225, 0.9624], ["N", 0.1569, 0.8039, 0.74], ["O", 0.0378, 0.0254, 0.7303], ["O", 0.1621, 0.3483, 0.6344], ["O", 0.4127, 0.3156, 0.6926], ["Ga", 0.0895, 0.4248, 0.7136], ["O", 0.2953, 0.7952, 0.8556], ["Ga", 0.1694, 0.0367, 0.8577], ["Ga", 0.4599, 0.0554, 0.6733], ["O", 0.5081, 0.0757, 0.8439], ["Ga", 0.641, 0.0566, 0.8184], ["Ga", 0.3087, 0.8921, 0.8189], ["O", 0.4927, 0.6243, 0.6951], ["Ga", 0.8326, 0.8485, 0.6618], ["N", 0.4496, 0.9384, 0.788], ["Ga", 0.473, 0.7683, 0.7849], ["Ga", 0.9747, 0.7324, 0.9409], ["Ga", 0.0109, 0.8383, 0.7248], ["Ga", 0.005, 0.1879, 0.6544], ["O", 0.2159, 0.5303, 0.9111], ["O", 0.7646, 0.0888, 0.7367], ["N", 0.1577, 0.8181, 0.9614], ["N", 0.3383, 0.1601, 0.9603], ["Ga", 0.4823, 0.5119, 0.8226], ["O", 0.2516, 0.5923, 0.7522], ["O", 0.8197, 0.6603, 0.9669], ["Ga", 0.2302, 0.1326, 0.7898], ["N", 0.824, 0.1815, 0.9606], ["Sc", 0.8244, 0.9404, 0.7454], ["Ga", 0.482, 0.0152, 0.8858], ["Ga", 0.7591, 0.536, 0.6557], ["Ga", 0.3036, 0.3048, 0.9454], ["Ga", 0.556, 0.497, 0.7081], ["O", 0.5438, 0.3682, 0.8623], ["O", 0.5454, 0.699, 0.9123], ["Ga", 0.7644, 0.8325, 0.8147], ["O", 0.4985, 0.0058, 0.6371], ["N", 0.2741, 0.995, 0.688], ["Ga", 0.643, 0.9819, 0.7046], ["O", 0.0861, 0.1481, 0.8576], ["O", 0.1112, 0.397, 0.8521], ["O", 0.9756, 0.8248, 0.6849], ["O", 0.3305, 0.1621, 0.6347], ["O", 0.6695, 0.2763, 0.7572], ["Ga", 0.8726, 0.8032, 0.8832], ["Ga", 0.008, 0.3373, 0.9425], ["Ga", 0.8362, 0.3677, 0.7822], ["O", 0.9947, 0.981, 0.9637], ["O", 0.9374, 0.4134, 0.7365], ["O", 0.7498, 0.7837, 0.8537], ["Ga", 0.7346, 0.6085, 0.768]]}, "structure_after_r2scan": {"lattice_angstrom": [[9.228, 5.328, 0.0], [-9.228, 5.328, 0.0], [0.0, 0.0, 45.74]], "sites_fractional": [["Si", 0.9976, 0.5019, 0.5988], ["Si", 0.1661, 0.8326, 0.5991], ["Si", 0.0012, 0.0021, 0.6008], ["Si", 0.1682, 0.3377, 0.598], ["Si", 0.3327, 0.6653, 0.599], ["Si", 0.3326, 0.1647, 0.5989], ["Si", 0.5004, 0.4988, 0.5991], ["Si", 0.6618, 0.8295, 0.6004], ["Si", 0.4975, 0.0006, 0.6013], ["Si", 0.6692, 0.3352, 0.6003], ["Si", 0.8326, 0.6748, 0.5998], ["Si", 0.8313, 0.1648, 0.5973], ["C", 0.1666, 0.666, 0.5857], ["C", 0.3331, 0.9995, 0.5855], ["C", 0.1664, 0.1683, 0.5862], ["C", 0.3345, 0.5012, 0.5848], ["C", 0.4986, 0.8346, 0.5868], ["C", 0.5008, 0.3318, 0.5859], ["C", 0.6643, 0.6676, 0.585], ["C", 0.8316, 0.9968, 0.5865], ["C", 0.6651, 0.1668, 0.5861], ["C", 0.8323, 0.5039, 0.5862], ["C", 0.0013, 0.8374, 0.5856], ["C", 0.9986, 0.3342, 0.5849], ["Si", 0.1668, 0.6665, 0.5442], ["Si", 0.3336, 0.9999, 0.5444], ["Si", 0.1662, 0.1663, 0.5444], ["Si", 0.3337, 0.5003, 0.5439], ["Si", 0.4997, 0.8335, 0.5447], ["Si", 0.5006, 0.3331, 0.5444], ["Si", 0.6661, 0.6669, 0.5442], ["Si", 0.833, 0.9983, 0.5445], ["Si", 0.6657, 0.1667, 0.5444], ["Si", 0.8328, 0.5007, 0.5445], ["Si", 0.0001, 0.8346, 0.5444], ["Si", 0.9998, 0.3337, 0.5439], ["C", 0.1667, 0.5, 0.5304], ["C", 0.3333, 0.8333, 0.5304], ["C", 0.1667, 1.0, 0.5304], ["C", 0.3333, 0.3333, 0.5304], ["C", 0.5, 0.6667, 0.5304], ["C", 0.5, 0.1667, 0.5304], ["C", 0.6667, 0.5, 0.5304], ["C", 0.8333, 0.8333, 0.5304], ["C", 0.6667, 1.0, 0.5304], ["C", 0.8333, 0.3333, 0.5304], ["C", 0.0, 0.6667, 0.5304], ["C", 0.0, 0.1667, 0.5304], ["Si", 0.1667, 0.5, 0.489], ["Si", 0.3333, 0.8333, 0.489], ["Si", 0.1667, 1.0, 0.489], ["Si", 0.3333, 0.3333, 0.489], ["Si", 0.5, 0.6667, 0.489], ["Si", 0.5, 0.1667, 0.489], ["Si", 0.6667, 0.5, 0.489], ["Si", 0.8333, 0.8333, 0.489], ["Si", 0.6667, 1.0, 0.489], ["Si", 0.8333, 0.3333, 0.489], ["Si", 0.0, 0.6667, 0.489], ["Si", 0.0, 0.1667, 0.489], ["C", 0.1667, 0.6667, 0.4752], ["C", 0.3333, 0.0, 0.4752], ["C", 0.1667, 0.1667, 0.4752], ["C", 0.3333, 0.5, 0.4752], ["C", 0.5, 0.8333, 0.4752], ["C", 0.5, 0.3333, 0.4752], ["C", 0.6667, 0.6667, 0.4752], ["C", 0.8333, 0.0, 0.4752], ["C", 0.6667, 0.1667, 0.4752], ["C", 0.8333, 0.5, 0.4752], ["C", 0.0, 0.8333, 0.4752], ["C", 0.0, 0.3333, 0.4752], ["Si", 0.1667, 0.6667, 0.434], ["Si", 0.3333, 0.0, 0.434], ["Si", 0.1667, 0.1667, 0.434], ["Si", 0.3333, 0.5, 0.434], ["Si", 0.5, 0.8333, 0.434], ["Si", 0.5, 0.3333, 0.434], ["Si", 0.6667, 0.6667, 0.434], ["Si", 0.8333, 0.0, 0.434], ["Si", 0.6667, 0.1667, 0.434], ["Si", 0.8333, 0.5, 0.434], ["Si", 0.0, 0.8333, 0.434], ["Si", 0.0, 0.3333, 0.434], ["C", 1.0, 0.5, 0.4203], ["C", 0.1667, 0.8333, 0.4203], ["C", 0.0, 0.0, 0.4203], ["C", 0.1667, 0.3333, 0.4203], ["C", 0.3333, 0.6667, 0.4203], ["C", 0.3333, 0.1667, 0.4203], ["C", 0.5, 0.5, 0.4203], ["C", 0.6667, 0.8333, 0.4203], ["C", 0.5, 1.0, 0.4203], ["C", 0.6667, 0.3333, 0.4203], ["C", 0.8333, 0.6667, 0.4203], ["C", 0.8333, 0.1667, 0.4203], ["Si", 1.0, 0.5, 0.3789], ["Si", 0.1667, 0.8333, 0.3789], ["Si", 0.0, 0.0, 0.3789], ["Si", 0.1667, 0.3333, 0.3789], ["Si", 0.3333, 0.6667, 0.3789], ["Si", 0.3333, 0.1667, 0.3789], ["Si", 0.5, 0.5, 0.3789], ["Si", 0.6667, 0.8333, 0.3789], ["Si", 0.5, 1.0, 0.3789], ["Si", 0.6667, 0.3333, 0.3789], ["Si", 0.8333, 0.6667, 0.3789], ["Si", 0.8333, 0.1667, 0.3789], ["C", 0.1667, 0.6667, 0.3652], ["C", 0.3333, 0.0, 0.3652], ["C", 0.1667, 0.1667, 0.3652], ["C", 0.3333, 0.5, 0.3652], ["C", 0.5, 0.8333, 0.3652], ["C", 0.5, 0.3333, 0.3652], ["C", 0.6667, 0.6667, 0.3652], ["C", 0.8333, 0.0, 0.3652], ["C", 0.6667, 0.1667, 0.3652], ["C", 0.8333, 0.5, 0.3652], ["C", 0.0, 0.8333, 0.3652], ["C", 0.0, 0.3333, 0.3652], ["H", 0.1667, 0.6667, 0.3418], ["H", 0.3333, 0.0, 0.3418], ["H", 0.1667, 0.1667, 0.3418], ["H", 0.3333, 0.5, 0.3418], ["H", 0.5, 0.8333, 0.3418], ["H", 0.5, 0.3333, 0.3418], ["H", 0.6667, 0.6667, 0.3418], ["H", 0.8333, 0.0, 0.3418], ["H", 0.6667, 0.1667, 0.3418], ["H", 0.8333, 0.5, 0.3418], ["H", 0.0, 0.8333, 0.3418], ["H", 0.0, 0.3333, 0.3418], ["Si", 0.0031, 0.4985, 0.999], ["Si", 0.1624, 0.8274, 0.9995], ["Si", 0.0015, 0.9972, 0.9997], ["Si", 0.1633, 0.3284, 0.9992], ["Si", 0.335, 0.6665, 0.0005], ["Si", 0.3337, 0.1618, 0.9982], ["Si", 0.4999, 0.4986, 0.999], ["Si", 0.6683, 0.8352, 0.9985], ["Si", 0.5012, 0.0012, 0.0015], ["Si", 0.667, 0.3361, 0.0], ["Si", 0.8316, 0.6648, 0.0027], ["Si", 0.8304, 0.1683, 0.9989], ["C", 0.1671, 0.6641, 0.0135], ["C", 0.3313, 0.9957, 0.0132], ["C", 0.1682, 0.1643, 0.0133], ["C", 0.3329, 0.4982, 0.0129], ["C", 0.5019, 0.8338, 0.0134], ["C", 0.4987, 0.3325, 0.0131], ["C", 0.6645, 0.6667, 0.0135], ["C", 0.8342, 0.0015, 0.0126], ["C", 0.6661, 0.1679, 0.0141], ["C", 0.8365, 0.4995, 0.0137], ["C", 0.9997, 0.8314, 0.0143], ["C", 0.9985, 0.3318, 0.0132], ["Si", 0.1664, 0.6659, 0.0549], ["Si", 0.3325, 0.9993, 0.0548], ["Si", 0.1672, 0.1663, 0.0545], ["Si", 0.3333, 0.4993, 0.0546], ["Si", 0.5007, 0.8333, 0.055], ["Si", 0.4992, 0.333, 0.0546], ["Si", 0.6655, 0.6667, 0.055], ["Si", 0.8334, 0.0005, 0.0544], ["Si", 0.6669, 0.167, 0.0551], ["Si", 0.8343, 0.4994, 0.0551], ["Si", 0.0005, 0.8334, 0.0553], ["Si", 0.9995, 0.3329, 0.0547], ["C", 0.1667, 0.5, 0.0687], ["C", 0.3333, 0.8333, 0.0687], ["C", 0.1667, 1.0, 0.0687], ["C", 0.3333, 0.3333, 0.0687], ["C", 0.5, 0.6667, 0.0687], ["C", 0.5, 0.1667, 0.0687], ["C", 0.6667, 0.5, 0.0687], ["C", 0.8333, 0.8333, 0.0687], ["C", 0.6667, 1.0, 0.0687], ["C", 0.8333, 0.3333, 0.0687], ["C", 0.0, 0.6667, 0.0687], ["C", 0.0, 0.1667, 0.0687], ["Si", 0.1667, 0.5, 0.1101], ["Si", 0.3333, 0.8333, 0.1101], ["Si", 0.1667, 1.0, 0.1101], ["Si", 0.3333, 0.3333, 0.1101], ["Si", 0.5, 0.6667, 0.1101], ["Si", 0.5, 0.1667, 0.1101], ["Si", 0.6667, 0.5, 0.1101], ["Si", 0.8333, 0.8333, 0.1101], ["Si", 0.6667, 1.0, 0.1101], ["Si", 0.8333, 0.3333, 0.1101], ["Si", 0.0, 0.6667, 0.1101], ["Si", 0.0, 0.1667, 0.1101], ["C", 0.1667, 0.6667, 0.1239], ["C", 0.3333, 0.0, 0.1239], ["C", 0.1667, 0.1667, 0.1239], ["C", 0.3333, 0.5, 0.1239], ["C", 0.5, 0.8333, 0.1239], ["C", 0.5, 0.3333, 0.1239], ["C", 0.6667, 0.6667, 0.1239], ["C", 0.8333, 0.0, 0.1239], ["C", 0.6667, 0.1667, 0.1239], ["C", 0.8333, 0.5, 0.1239], ["C", 0.0, 0.8333, 0.1239], ["C", 0.0, 0.3333, 0.1239], ["Si", 0.1667, 0.6667, 0.1652], ["Si", 0.3333, 0.0, 0.1652], ["Si", 0.1667, 0.1667, 0.1652], ["Si", 0.3333, 0.5, 0.1652], ["Si", 0.5, 0.8333, 0.1652], ["Si", 0.5, 0.3333, 0.1652], ["Si", 0.6667, 0.6667, 0.1652], ["Si", 0.8333, 0.0, 0.1652], ["Si", 0.6667, 0.1667, 0.1652], ["Si", 0.8333, 0.5, 0.1652], ["Si", 0.0, 0.8333, 0.1652], ["Si", 0.0, 0.3333, 0.1652], ["C", 1.0, 0.5, 0.1788], ["C", 0.1667, 0.8333, 0.1788], ["C", 0.0, 0.0, 0.1788], ["C", 0.1667, 0.3333, 0.1788], ["C", 0.3333, 0.6667, 0.1788], ["C", 0.3333, 0.1667, 0.1788], ["C", 0.5, 0.5, 0.1788], ["C", 0.6667, 0.8333, 0.1788], ["C", 0.5, 1.0, 0.1788], ["C", 0.6667, 0.3333, 0.1788], ["C", 0.8333, 0.6667, 0.1788], ["C", 0.8333, 0.1667, 0.1788], ["Si", 1.0, 0.5, 0.2202], ["Si", 0.1667, 0.8333, 0.2202], ["Si", 0.0, 0.0, 0.2202], ["Si", 0.1667, 0.3333, 0.2202], ["Si", 0.3333, 0.6667, 0.2202], ["Si", 0.3333, 0.1667, 0.2202], ["Si", 0.5, 0.5, 0.2202], ["Si", 0.6667, 0.8333, 0.2202], ["Si", 0.5, 1.0, 0.2202], ["Si", 0.6667, 0.3333, 0.2202], ["Si", 0.8333, 0.6667, 0.2202], ["Si", 0.8333, 0.1667, 0.2202], ["C", 0.1667, 0.6667, 0.234], ["C", 0.3333, 0.0, 0.234], ["C", 0.1667, 0.1667, 0.234], ["C", 0.3333, 0.5, 0.234], ["C", 0.5, 0.8333, 0.234], ["C", 0.5, 0.3333, 0.234], ["C", 0.6667, 0.6667, 0.234], ["C", 0.8333, 0.0, 0.234], ["C", 0.6667, 0.1667, 0.234], ["C", 0.8333, 0.5, 0.234], ["C", 0.0, 0.8333, 0.234], ["C", 0.0, 0.3333, 0.234], ["H", 0.1667, 0.6667, 0.2574], ["H", 0.3333, 0.0, 0.2574], ["H", 0.1667, 0.1667, 0.2574], ["H", 0.3333, 0.5, 0.2574], ["H", 0.5, 0.8333, 0.2574], ["H", 0.5, 0.3333, 0.2574], ["H", 0.6667, 0.6667, 0.2574], ["H", 0.8333, 0.0, 0.2574], ["H", 0.6667, 0.1667, 0.2574], ["H", 0.8333, 0.5, 0.2574], ["H", 0.0, 0.8333, 0.2574], ["H", 0.0, 0.3333, 0.2574], ["Ga", 0.3786, 0.5244, 0.897], ["O", 0.1768, 0.6755, 0.8042], ["Ga", 0.3226, 0.9802, 0.9445], ["N", 0.3735, 0.8634, 0.9171], ["Sc", 0.2486, 0.1614, 0.7187], ["N", 0.6573, 0.1508, 0.6903], ["Ga", 0.1997, 0.3907, 0.7706], ["Ga", 0.6635, 0.6623, 0.9428], ["N", 0.175, 0.2418, 0.7959], ["O", 0.6724, 0.3415, 0.9647], ["O", 0.0633, 0.6698, 0.911], ["N", 0.9834, 0.3105, 0.6788], ["O", 0.6674, 0.6267, 0.8031], ["O", 0.0193, 0.3725, 0.7916], ["O", 0.8737, 0.5423, 0.7803], ["Ga", 0.3674, 0.9409, 0.7515], ["N", 0.4297, 0.5785, 0.8565], ["O", 0.5743, 0.7511, 0.7525], ["Ga", 0.7901, 0.2628, 0.6604], ["O", 0.8368, 0.1006, 0.8368], ["O", 0.5754, 0.1802, 0.9094], ["Ga", 0.1369, 0.9442, 0.6589], ["N", 0.3031, 0.0343, 0.8847], ["O", 0.331, 0.649, 0.6356], ["O", 0.5062, 0.0099, 0.9648], ["N", 0.9583, 0.2172, 0.9063], ["N", 0.3457, 0.1175, 0.7555], ["Ga", 0.4782, 0.3255, 0.6529], ["Ga", 0.5786, 0.7676, 0.8653], ["Ga", 0.1983, 0.8116, 0.8863], ["O", 0.6009, 0.8429, 0.8205], ["Ga", 0.5692, 0.2564, 0.8336], ["O", 0.3669, 0.5535, 0.8003], ["N", 0.6739, 0.3391, 0.6399], ["Ga", 0.6601, 0.1887, 0.9456], ["Ga", 0.4146, 0.6779, 0.7239], ["O", 0.5035, 0.501, 0.9623], ["N", 0.4462, 0.8737, 0.7172], ["Ga", 0.4909, 0.6431, 0.6543], ["O", 0.6302, 0.9503, 0.8807], ["N", 0.8342, 0.6944, 0.6366], ["Sc", 0.0845, 0.6051, 0.7654], ["O", 0.4967, 0.3313, 0.8049], ["Ga", 0.13, 0.2779, 0.8847], ["Ga", 0.192, 0.6497, 0.9373], ["O", 0.8339, 0.158, 0.6334], ["N", 0.0054, 0.0112, 0.6408], ["O", 0.3434, 0.6795, 0.9641], ["O", 0.6497, 0.8139, 0.6371], ["O", 0.1672, 0.829, 0.6342], ["O", 0.02, 0.5016, 0.9617], ["N", 0.4975, 0.4916, 0.6364], ["O", 0.8093, 0.6759, 0.9156], ["O", 0.0411, 0.8225, 0.8656], ["Ga", 0.837, 0.0764, 0.8777], ["O", 0.2187, 0.9878, 0.8171], ["O", 0.8833, 0.9417, 0.7884], ["O", 0.7164, 0.246, 0.8141], ["O", 0.9923, 0.5006, 0.635], ["Ga", 0.1438, 0.504, 0.6562], ["N", 0.3178, 0.3243, 0.9042], ["O", 0.8733, 0.9463, 0.8995], ["Ga", 0.2469, 0.7903, 0.701], ["Sc", 0.2387, 0.5722, 0.8352], ["Ga", 0.4991, 0.8104, 0.9388], ["Ga", 0.033, 0.2228, 0.8229], ["Ga", 0.4312, 0.2371, 0.8925], ["O", 0.5712, 0.4619, 0.748], ["O", 0.8339, 0.7366, 0.7416], ["Ga", 0.7718, 0.2476, 0.7252], ["Sc", 0.8716, 0.0205, 0.9398], ["Ga", 0.5189, 0.2848, 0.7657], ["O", 0.7665, 0.9016, 0.6936], ["O", 0.7391, 0.5048, 0.6942], ["N", 0.2168, 0.5989, 0.6926], ["N", 0.669, 0.836, 0.9596], ["O", 0.1946, 0.3225, 0.7305], ["N", 0.1532, 0.3171, 0.9622], ["N", 0.1626, 0.7906, 0.7394], ["O", 0.0512, 0.0141, 0.7327], ["O", 0.1615, 0.3452, 0.6343], ["O", 0.4294, 0.3089, 0.6925], ["Ga", 0.098, 0.4141, 0.7126], ["O", 0.2896, 0.7755, 0.8547], ["Ga", 0.1691, 0.0169, 0.8555], ["Ga", 0.4664, 0.0555, 0.673], ["O", 0.5102, 0.0621, 0.8443], ["Ga", 0.6387, 0.0392, 0.8188], ["Ga", 0.2997, 0.8653, 0.8175], ["O", 0.5017, 0.6135, 0.6952], ["Ga", 0.8366, 0.842, 0.6617], ["N", 0.4492, 0.9192, 0.7883], ["Ga", 0.4752, 0.7504, 0.7852], ["Ga", 0.9711, 0.7161, 0.9408], ["Ga", 0.0168, 0.8262, 0.7246], ["Ga", 0.0056, 0.1822, 0.6538], ["O", 0.2153, 0.5234, 0.9116], ["O", 0.7719, 0.0784, 0.7371], ["N", 0.155, 0.8116, 0.9613], ["N", 0.3357, 0.1526, 0.9603], ["Ga", 0.4883, 0.4988, 0.823], ["O", 0.2572, 0.575, 0.7517], ["O", 0.8196, 0.6586, 0.967], ["Ga", 0.2199, 0.105, 0.7868], ["N", 0.8234, 0.1761, 0.9602], ["Sc", 0.8339, 0.9309, 0.7461], ["Ga", 0.4839, 0.0062, 0.8858], ["Ga", 0.7866, 0.5324, 0.6562], ["Ga", 0.2963, 0.2924, 0.9452], ["Ga", 0.5728, 0.4903, 0.7077], ["O", 0.5415, 0.3543, 0.8622], ["O", 0.5417, 0.6867, 0.9121], ["Ga", 0.7671, 0.8208, 0.8152], ["O", 0.5021, 0.0053, 0.6369], ["N", 0.281, 0.9896, 0.6882], ["Ga", 0.6481, 0.9725, 0.7052], ["O", 0.0855, 0.1276, 0.8562], ["O", 0.1142, 0.3776, 0.8512], ["O", 0.9826, 0.8218, 0.6849], ["O", 0.3333, 0.1611, 0.6351], ["O", 0.6777, 0.2652, 0.7578], ["Ga", 0.8749, 0.79, 0.8833], ["Ga", 0.0069, 0.3294, 0.9415], ["Ga", 0.8383, 0.3541, 0.7843], ["O", 0.9942, 0.9806, 0.9641], ["O", 0.9493, 0.4074, 0.7361], ["O", 0.751, 0.7715, 0.8542], ["Ga", 0.7412, 0.5962, 0.7685]]}, "definitions": "The barrier for holes is the channel's valence edge less the insulator's, and that for electrons is the insulator's conduction edge less the channel's. By our own rule, the glass's valence edge passes over one filled level for every 20 anions, which in oxides usually puts it 0.2 to 0.7 eV under the highest, and with nitrogen can put it further. Its conduction edge passes over up to as many empty levels that are spread over fewer than ten atoms.", "run_times": ["r²SCAN and HSE06 on the channel's crystal (8 atoms): 8 s on 16 vCPUs (Intel Xeon).", "melt, quench and vibrations of the glass with PET-MAD, 6 runs (129 atoms): 952 to 2,418 s each on 4 vCPUs (AMD EPYC, Intel Xeon).", "r²SCAN relaxation of the glass in the DFT code, 6 runs (129 atoms): 241 to 746 s each on 16 vCPUs (AMD EPYC, Intel Xeon).", "levels of the glass in the DFT code, once with HSE06 and twice with dielectric-dependent PBE0, 6 runs (129 atoms): 669 to 1,073 s each on 16 vCPUs (AMD EPYC, Intel Xeon).", "melt and quench of the insulator on the channel with PET-MAD, 10 runs (296 atoms): 931 to 2,031 s each on 16 vCPUs (AMD EPYC, Intel Xeon).", "r²SCAN relaxation of the stack in the DFT code, 10 runs (392 atoms): 174 to 614 s each on 16 vCPUs (AMD EPYC, Intel Xeon)."]}